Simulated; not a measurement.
{"formula": "BeO", "space_group": "P6_3mc", "property": "the optical frequencies, with the atoms that move in each", "method": {"name": "lattice dynamics at Γ, starting from the crystal as relaxed in PBE0", "program": "our DFT code", "run_in": "PBE0", "as_run": ["Our DFT code calculated the vibrations at Γ by perturbation theory in PBE0, for the relaxed crystal."], "in_general": "The harmonic frequencies at the zone centre of the primitive cell are calculated in the ground state's own method and magnetic order, for a metal or an insulator. They leave out the longitudinal shift, anharmonicity and the rest of the zone, so they can't show that a crystal is stable. Against 15 or more crystals' measurements, r²SCAN's and HSE06's highest frequency was typically 2 or 3% off, more if soft. Our DFT code gives the force constants, or VASP the forces on displaced atoms, from which our own scripts take them. The scripts impose the crystal's symmetry and the acoustic sum rule, and find the modes."}, "notes": ["Our DFT code calculated the vibrations at Γ by perturbation theory in PBE0, for the relaxed crystal."], "values": {"lowest_optical_vibration_at_Γ_in_cm⁻¹": 340, "highest_vibration_at_Γ_without_the_longitudinal_shift_in_cm⁻¹": 898}, "structure": {"cell": {"a": 2.686, "c": 4.36}, "sites": [["Be", "2b", "1/3", "2/3", 0], ["O", "2b", "1/3", "2/3", 0.3779]], "relaxed_in": "PBE0", "starting_structure": "a measured one from the Crystallography Open Database"}, "notes_on_the_results": {"notes": ["Optical vibrations at Γ in cm⁻¹, each with the element that has the largest share of its kinetic energy: 340 (×2, 67% O), 698 (64% Be), 700 (×2, 67% Be), 728 (93% O), 741 (×2, 64% Be), 898 (93% Be). In a polar crystal these are the transverse frequencies.", "Each element's frequency in cm⁻¹, if one of its atoms moved in every primitive cell, all in step, with the other atoms held, as a root mean square over sites and directions: Be 650 and O 516. That leaves out the forces between an atom and its own copies, the nearest 2.7 Å away, so an atom that moved alone could be far faster. The root mean square of all the frequencies at Γ, with the three acoustic ones as zero, is 587 cm⁻¹."]}, "run_times": {"this_calculation": ["Our DFT code, PBE0 DFPT Γ-point phonons with their ground state (4 atoms, 486 k-points): 26 s on 16 vCPUs (Intel Xeon)."]}}